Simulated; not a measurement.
{"formula": "Y2Si2O7", "space_group": "C2/m", "property": "point defect", "of": {"defect": "Ni on Y's site"}, "method": {"name": "r²SCAN supercell at one k-point, searched from several starting structures in PBEsol, relaxed in VASP, given its energies by single points in our DFT code, corrected for its size, and set against HSE06's band edges", "program": "VASP 6.6.1 for the supercells' structures, with our DFT code for their energies, our DFT code for the band edges and the permittivity, and pydefect 0.10.1 for the correction", "known_error": "Twenty-nine levels of Ti to Cu, nearly all in tetrahedral semiconductors, were 0.2 eV from measured ones on average, but both in gaps of over 3.5 eV were 0.8 too high; formation energies were 0.5 eV off for Schottky and Frenkel pairs, nearly all in halides, and a like calculation of neutral oxygen vacancies was 0.8 eV off. All those tests but the oxygen vacancies' had VASP's energies for the supercells, and not our DFT code's. The cells weren't relaxed again in our DFT code, which would usually change the energies only slightly. A capture's relaxation and emission peak are more sensitive to that."}, "notes": ["Charges from +1 to −3 were calculated, in a supercell of 66 atoms whose images lie 9.5 Å apart. There, at one mean-value k-point, away from Γ, VASP relaxed 24 defect structures with PBEsol, and then, with r²SCAN, the best at each charge that the defect held. A relaxation stops, often at its first step in the second functional, once it is predicted to gain under 4 meV more in the first or 8 meV in the second, and that gain is counted. One that runs out of steps may have up to 50 meV left. The size correction (after Kumagai and Oba) uses a static permittivity of 8.1 to 9.4 by axis.", "The remaining notes are on the crystal's structure and ground state.", "The gap in r²SCAN is typically 20 to 30% too narrow, by our tests."], "caution": "Some of these results are doubtful; see the notes after them.", "values": {"host_band_gap_eV": 6.59, "stable_charges": [1, 0, -1, -2, -3], "transition_levels": [{"charges": "+1/0", "above_valence_band_eV": 0.9, "below_conduction_band_eV": 5.69}, {"charges": "0/-1", "above_valence_band_eV": 1.61, "below_conduction_band_eV": 4.98}, {"charges": "-1/-2", "above_valence_band_eV": 5.54, "below_conduction_band_eV": 1.06}, {"charges": "-2/-3", "above_valence_band_eV": 6.5, "below_conduction_band_eV": 0.1}], "formation_energy_with_fermi_level_at_valence_band_top_eV": {"+1": 1.42, "0": 2.32, "-1": 3.94, "-2": 9.47, "-3": 15.97}, "formation_energy_with_fermi_level_in_mid_gap_eV": 0.64, "growth_for_these_energies": {"favours_the_defect": "most", "chemical_potentials_from_elements_at_0_K_eV": {"Ni": -1.24, "Y": -8.57}, "in_equilibrium_with": ["O₂ gas at 1000 K and 1 bar", "solid SiO₂ from the Materials Project", "solid NiO from the Materials Project"]}, "unpaired_electrons": {"+1": 0, "0": 3, "-1": 2, "-2": 1, "-3": 0}, "capture_of_a_carrier": {"charge_before": 0, "captures": "electron", "zero_phonon_line_eV": 4.98, "relaxation_energy_eV": 0.78, "mean_phonon_energy_meV": 82, "huang_rhys_factor": 9.6, "classical_barrier_to_nonradiative_capture_eV": 5.66, "emission_peak_if_radiative_eV": 4.2, "emission_width_at_300_K_eV": 0.62}}, "structure": {"cell": {"a": 6.884, "b": 8.992, "c": 4.732, "beta": 101.8}, "sites": [["Y", "4g", 0, 0.3065, 0], ["Si", "4i", 0.2179, 0, 0.4128], ["O", "2c", 0, 0, 0.5], ["O", "4i", 0.3798, 0, 0.7144], ["O", "8j", 0.2357, 0.1489, 0.2224]], "relaxed_in": "r²SCAN", "starting_structure": "a measured one from the Crystallography Open Database"}, "ground_state": {"method": "r²SCAN", "program": "our DFT code", "energy_above_hull_meV_per_atom": 0, "magnetic_order": "none"}, "notes_on_the_results": {"notes": ["Aligned by the mean electrostatic potential, HSE06's valence-band top lies 0.82 eV below r²SCAN's, and its conduction-band bottom 0.33 eV above r²SCAN's, whose gap is 5.44 eV with the supercell's settings. Unless it is said below, a deep level stays put while those edges move, so its depth changes by that edge's shift.", "The formation energies and levels are from single points in our DFT code with r²SCAN, at the same k-point, on the structures that VASP relaxed: the perfect cell's and the defect's at charges of +1, 0, −1, −2 and −3, and also as the trapped hole distorts it. The elements' energies are our DFT code's too, as the chemical potentials are. The structures, the spins, the orbitals that decide which states count and the relaxation that follows a capture are VASP's. So are r²SCAN's own gap and band edges above, and the energy by which the perfect crystal traps a carrier, which therefore compares only roughly with the energies here.", "At a charge of −1, with two unpaired electrons and 88% of the atoms' spin on one Ni, it has 6 O at 2.08 to 2.26 Å, where Y had 6 O at 2.25 to 2.32 Å. At a charge of −2, with one unpaired electron and 93% of the atoms' spin on one Ni, it has 4 O at 2.14 to 2.18 Å, where Y had 6 O at 2.25 to 2.32 Å, and 4 O atoms have moved 0.7 to 0.9 Å away from the defect's site. At a charge of 0, with three unpaired electrons and 69% of the atoms' spin on one Ni, it has 6 O at 2.03 to 2.22 Å, where Y had 6 O at 2.25 to 2.32 Å. At a charge of +1, it has 6 O at 1.94 to 2.09 Å, where Y had 6 O at 2.25 to 2.32 Å. At a charge of −3, it has 2 O at 1.82 Å, where Y had 6 O at 2.25 to 2.32 Å, and lies 1.5 Å off the site, and 4 O atoms have moved 0.7 to 0.8 Å away from the defect's site.", "At a charge of 0 the defect can capture an electron from the conduction-band bottom, which frees 4.98 eV. The atoms then move, by 2.0 amu^½ Å in mass-weighted distance, and give 0.78 eV to phonons, so the emission peaks at 4.20 eV. Of that relaxation, 0.40 eV is the correction for the cell's size, mostly for the ions' polarisation beyond it. The motion and its forces are only those within the cell. By the forces that set off that motion, the phonons' mean energy is 82 meV, and so the Huang–Rhys factor is 9.6. That makes the band 0.59 eV wide at half its height in the cold, and 0.62 eV at 300 K. The two states' parabolas cross 5.7 eV up, which is the classical barrier to capture without light. Any error in HSE06's gap passes into these energies. Stiff modes rule the phonons' mean energy, so the Huang–Rhys factor is a lower bound. This isn't the light of a transition within Ni's own d or f shells, which wasn't calculated. In our tests in GaN, this method's emission peaks were 0.15 to 0.9 eV too low.", "Where Ni has a partly filled d or f shell, its levels are less sure, since r²SCAN misplaces such a shell. That near the conduction-band bottom, and at so high a charge, (−2/−3) may not lie in the gap at all, given the error of the correction for the cell's size.", "O₂ is taken as no richer than at 1000 K and 1 bar, and all else is at 0 K. With the Fermi level less than 2.66 eV below the conduction-band bottom its energy is below zero, so it would form until it had pushed the Fermi level back.", "The size correction reaches 2.2 eV, so the energy at a charge of −3 is less sure. The level (−2/−3) lies inside r²SCAN's own conduction band, and would leave the gap if it moved with that edge to HSE06's. By this method, the last hole at a charge of +1 is bound hardly more deeply, if at all, than one that traps itself in the perfect crystal, which gains 0.96 eV with its self-interaction avoided. So it may belong or pass to the host, and that charge may not be stable. Only the nearest neighbours are listed, so longer bonds may be left out. HSE06 often makes so wide a gap too narrow, by a few tenths of an eV or, in the widest, by over 2 eV, so levels may lie further from one edge or both than is given, and one just inside the true gap may be missed. The edges' error also passes into the formation energies of charged states, and of those with a shallow or localised carrier."]}, "run_times": {"this_property": ["Our DFT code, r²SCAN single point, 8 runs: from 4 s (11 atoms, 75 k-points) to 62 s (66 atoms, 1 k-point, spin-polarised) on 4 vCPUs, summing to 4.3 min.", "Our DFT code, HSE06 single point with band energies (11 atoms, 36 k-points, bands at 2 k-points): 18 s on 16 vCPUs (AMD EPYC).", "Our DFT code, r²SCAN single point with band energies, 2 runs (11 atoms, 150 k-points): 4 s (bands at 4 k-points) and 11 s (bands at 16 k-points) on 4 vCPUs.", "Our DFT code, r²SCAN DFPT Γ-point phonons, permittivity and Born charges with their ground state (11 atoms, 75 k-points, 75-point k-mesh for the density and further k-points of its own for the field's response): 20 s on 16 vCPUs (AMD EPYC).", "pydefect, finite-size charge corrections, 34 runs: 2 to 4 s each on 4 vCPUs (AMD EPYC), summing to 90 s.", "Its runs, timed or not, include those on the perfect crystal, and any on an element, but not those behind its hull of competing phases."]}}